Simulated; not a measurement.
{"formula": "CsI2", "space_group": "I4/mmm", "property": "relaxed structure and formation energy", "method": {"name": "r²SCAN+rVV10", "program": "our DFT code", "known_error": "On compounds with a large volume per atom in our tests, it missed measured formation enthalpies by 0.06 eV per atom and volumes by 1.7% on average. Its competing phases and elements may have used any of our builds. Put on one zero, their energies agreed within 0.13 meV per atom in nine of ten, but about one magnetic run in fifty ended in another state."}, "notes": ["A learned potential took the relaxation's first steps, and DFT finished it. No distortion of lower symmetry was looked for, except any that an order of spins or orbitals brings, so the crystal may be unstable against one.", "The values with spin–orbit coupling rest on a further run, with no atom moved. All the others leave it out. In our tests on six compounds, our DFT code and VASP differed by 0.01 eV per atom on average in the coupling's effect on the formation energy.", "The hull is built from a list of measured and predicted phases of these elements, in the same method. Most of those were relaxed by a learned potential and then loosely by DFT, which in a few left the potential's cell as it was.", "A label such as I1 counts that element's sites, in the structure's order.", "The formation energy is relative to bcc Cs and solid I₂.", "The gap of a halide in r²SCAN+rVV10 is typically 25 to 35% too narrow, by our tests.", "With spin–orbit coupling a gap in r²SCAN+rVV10 is usually too narrow, so it needn't be nearer the real one than the gap without."], "structure": {"cell": {"a": 5.073, "c": 24.165}, "sites": [["Cs", "4e", 0, 0, 0.1429], ["I", "4e", 0, 0, 0.3048], ["I", "4e", 0, 0, 0.4401]], "relaxed_in": "r²SCAN+rVV10", "before_relaxation": {"source": "a calculated one, made by putting other elements into a structure from the Materials Project or the Crystallography Open Database and relaxing it with the learned potential PET-OMat", "space_group": "I4/mmm", "cell": {"a": 5.296, "c": 25.062}, "sites": [["Cs", "4e", 0, 0, 0.1476], ["I", "4e", 0, 0, 0.3105], ["I", "4e", 0, 0, 0.4423]]}}, "values": {"formation_energy_eV_per_atom": -1.199, "energy_above_hull_meV_per_atom": 38, "cohesive_energy_eV_per_atom": 2.43, "band_gap_eV": 1.74, "gap_is_direct": false, "least_direct_gap_eV": 1.78, "density_g_per_cm3": 4.13, "volume_Å3_per_atom": 51.82, "magnetic_order": "none", "formation_energy_with_spin_orbit_eV_per_atom": -1.189, "band_gap_with_spin_orbit_eV": 1.59, "least_direct_gap_with_spin_orbit_eV": 1.59, "dimensions_of_bonding": 3, "is_polar": false, "nearest_neighbours_Å": {"I–I": 2.89, "Cs–I": 3.8}, "neighbours": {"Cs": "9 I (4 at 3.80, 1 at 3.91 and 4 at 4.11 Å)", "I1": "1 I at 3.27 Å and 5 Cs (4 at 3.80 and 1 at 3.91 Å)", "I2": "2 I at 2.89 and 3.27 Å (180° apart) and 4 Cs at 4.11 Å"}, "lowest_mixture_of_other_formulas": [{"formula": "CsI3", "space_group": "Pnma", "share_of_atoms": 0.667, "formation_energy_eV_per_atom": -0.954, "structure_is_from": "the Materials Project"}, {"formula": "CsI", "space_group": "Pm-3m", "share_of_atoms": 0.333, "formation_energy_eV_per_atom": -1.802, "structure_is_from": "the Materials Project"}], "energy_above_that_mixture_meV_per_atom": 38}, "notes_on_the_results": {"notes": ["Another structure of this formula, one from Alexandria in space group C2/m, lies 14 meV per atom above the crystal.", "No moments survive from a start with parallel spins.", "The band gap is indirect, from a point near k = (0.18, 0.02, 1) to the zone-boundary point k = (0, 0, 1). At their nearest, the two edges' k-points lie 0.22 Å⁻¹ apart. The least direct gap lies at the zone-boundary point k = (0, 0, 1). Here k is in the reciprocal axes of the conventional cell."]}, "run_times": {"relaxation_and_ground_state": ["The learned potential PET-MAD, first guess at the structure, which DFT may not use (6 atoms): 11 s on 4 vCPUs (AMD EPYC).", "Our DFT code, r²SCAN+rVV10 single point, 2 runs (6 atoms): 5 s (25 k-points) and 6 s (49 k-points, spin-polarised) on 4 vCPUs.", "Our DFT code, r²SCAN+rVV10 relaxation, 2 runs (6 atoms): 16 s (49 k-points, 6 steps) and 23 s (128 k-points, 5 steps) on 4 vCPUs (Intel Xeon).", "Our DFT code, r²SCAN+rVV10 single point with band energies, 3 runs (6 atoms, 49 k-points): from 8 s (bands at 50 k-points) to 17 s (bands at 15 k-points) on 4 vCPUs (Intel Xeon), summing to 37 s.", "Our DFT code, r²SCAN+rVV10+SOC single point with band energies, 2 runs (6 atoms, 25 k-points): 10 s (bands at 7 k-points) and 11 s (with a search for the band edges over many further k-points) on 4 vCPUs.", "Together these used 7.9 vCPU-minutes."]}}